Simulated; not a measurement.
{"formula": "CaAl2As2O7", "space_group": "R32", "property": "band gap under pressure", "method": {"name": "r²SCAN, from cells of slightly less and more volume with the shape and atoms relaxed, at 0 K", "program": "dft", "known_error": "In our tests of r²SCAN on nine mostly stiff crystals without moments, the gap's dE/d ln V was on average 1.0 eV from the measured one and its dE/dP 7 meV per GPa, though a soft crystal's error per GPa can be many times that."}, "notes": ["The remaining notes are on the crystal's structure and ground state.", "The gap in r²SCAN is typically 20 to 30% too narrow, by our tests."], "caution": "Some of these results are doubtful; see the notes after them.", "structure": {"cell": {"a": 5.112, "c": 22.973}, "sites": [["Ca", "3a", 0, 0, 0], ["Al", "6c", 0, 0, 0.4262], ["As", "6c", 0, 0, 0.2293], ["O", "3b", 0, 0, 0.5], ["O", "18f", 0.0134, 0.3859, 0.9352]], "relaxed_in": "r²SCAN", "starting_structure": "a calculated one from the Open Quantum Materials Database"}, "values": {"gap_slope_with_pressure_meV_per_GPa": -16.8, "gap_slope_with_log_volume_eV": 1.23, "least_direct_gap_slope_with_log_volume_eV": 0.34, "hydrostatic_bulk_modulus_GPa": 73.6}, "ground_state": {"method": "r²SCAN", "program": "dft", "energy_above_hull_meV_per_atom": 18, "band_gap_eV": 4.69, "magnetic_order": "none"}, "notes_on_the_results": {"notes": ["With 2% less and more volume (steps of 0.02 in ln V), and the shape and atoms relaxed, the pressure changes by +1.52 and −1.42 GPa, which is a bulk modulus of 73.6 GPa. Each 1% of volume changes a by 0.26% and c by 0.48%.", "The r²SCAN gap changes by −26 meV when squeezed and by +23 meV when stretched, so dE/d ln V is 1.23 eV and dE/dP is −16.8 meV per GPa.", "The least direct gap changes by −9 meV when squeezed and by +5 meV when stretched, so its dE/d ln V is 0.34 eV and its dE/dP is −4.7 meV per GPa. The two sides differ, so that slope is rough.", "A slope of under 1 eV in the volume is within the method's error, so even its sign is unsure."]}, "run_times": {"this_property": ["r²SCAN relaxation in a fixed cell, 5 runs (12 atoms, 256 k-points): from 9 s (1 step) to 16 s (5 steps) on 16 vCPUs (AMD EPYC), summing to 60 s.", "r²SCAN single point with band energies, 3 runs (12 atoms, bands at 29 k-points): from 11 s (64 k-points) to 13 s (49 k-points) on 4 vCPUs (AMD EPYC), summing to 36 s.", "Together these used 18 vCPU-minutes."]}}